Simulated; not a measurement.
{"formula": "BaMg5Au3", "space_group": "Cmcm", "property": "electric field gradients and quadrupole couplings", "method": {"name": "r²SCAN", "program": "dft", "known_error": "These runs use's own PAW data, which differ from the ground state's."}, "notes": ["The gradients are for atoms at rest. Vzz is the tensor's principal value of largest size. A coupling is the size of eQVzz/h, for the isotope's tabulated quadrupole moment Q (Stone, IAEA, INDC(NDS)-0833, 2021). A site's number counts its element's sites in the structure's order.", "Spin–orbit coupling is left out, which can move the gradients at and beside Au. In our tests it moved some heavy elements' by next to nothing, and Bi's in Bi₂Se₃ by over half."], "caution": "Some of these results are doubtful; see the notes after them.", "values": {"sites": {"Ba": {"Vzz_1e21_V_per_m2": -3.43, "asymmetry": 0.17, "isotope": "137Ba", "quadrupole_coupling_size_MHz": 19.6, "highest_NQR_line_MHz": 9.84}, "Mg1": {"Vzz_1e21_V_per_m2": 1.99, "asymmetry": 0.27, "isotope": "25Mg", "quadrupole_coupling_size_MHz": 9.57, "highest_NQR_line_MHz": 2.83}, "Mg2": {"Vzz_1e21_V_per_m2": -1.2, "asymmetry": 0.49, "isotope": "25Mg", "quadrupole_coupling_size_MHz": 5.78, "highest_NQR_line_MHz": 1.66}, "Mg3": {"Vzz_1e21_V_per_m2": -0.98, "asymmetry": 0.54, "isotope": "25Mg", "quadrupole_coupling_size_MHz": 4.72, "highest_NQR_line_MHz": 1.35}, "Au1": {"Vzz_1e21_V_per_m2": 9.61, "asymmetry": 0.44, "Vzz_axis": "along b", "isotope": "197Au", "quadrupole_coupling_size_MHz": 127, "highest_NQR_line_MHz": 65.5}, "Au2": {"Vzz_1e21_V_per_m2": -8.96, "asymmetry": 0.74, "Vzz_axis": "towards a neighbouring Mg", "isotope": "197Au", "quadrupole_coupling_size_MHz": 118, "highest_NQR_line_MHz": 64.4}}}, "structure": {"cell": {"a": 4.364, "b": 14.361, "c": 13.602}, "sites": [["Ba", "4c", 0, 0.1646, 0.25], ["Mg", "4a", 0, 0, 0], ["Mg", "8f", 0, 0.1986, 0.5596], ["Mg", "8f", 0, 0.4417, 0.1442], ["Au", "4c", 0, 0.8778, 0.25], ["Au", "8f", 0, 0.3853, 0.547]], "relaxed_in": "r²SCAN", "starting_structure": "a calculated one from the Alexandria database"}, "ground_state": {"method": "r²SCAN", "program": "dft", "energy_above_hull_meV_per_atom": 21, "magnetic_order": "none"}, "notes_on_the_results": {"notes": ["At Au1, a coarser mesh of k-points changes the gradient by 5%.", "By Löwdin's projections in the DFT code, Au1's d orbitals hold 9.83 electrons, and dxy + dx²−y² − (dxz + dyz)/2 − dz² is −0.01, with z along the axis of Vzz; Au2's d orbitals hold 9.81 electrons, and dxy + dx²−y² − (dxz + dyz)/2 − dz² is 0.00, with z along the axis of Vzz. These counts move charge from anions to cations, so they compare only between sites with like neighbours, and to about 0.03 electron. A positive imbalance makes Vzz more positive, but uneven p orbitals, which aren't counted, often outweigh it.", "The gradient at Au1 and Au2 is less sure than the known error says. Those of linear gold(I) were 11 to 38% too small, and those of square-planar gold(III) up to 1.9 mm/s off, most of all where the measured one is near zero.", "At Ba, Mg1, Mg2 and Mg3, a coarser mesh of k-points may change the gradient by up to a quarter, or by 0.04 × 10²¹ V/m² where it is small."]}, "run_times": {"this_property": ["r²SCAN single point with electric field gradients (18 atoms, 450 k-points): 3.6 min on 4 vCPUs (Intel Xeon).", "r²SCAN single point with electric field gradients on a coarser k-mesh as a check (18 atoms, 240 k-points): 1.8 min on 4 vCPUs (Intel Xeon).", "r²SCAN single point (18 atoms, 240 k-points): 28 s on 16 vCPUs (AMD EPYC).", "Together these used 29 vCPU-minutes."]}}